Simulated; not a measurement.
{"formula": "Mg2NiO3", "space_group": "C2/m", "property": "quasiparticle band gap", "method": {"name": "G₀W₀ from r²SCAN, without phonons or spin–orbit coupling, but for the values that name the coupling", "program": "VASP 6.6.1", "known_error": "In our tests on 16 magnetic insulators of 3d metals, G₀W₀ from r²SCAN missed the measured gap, mostly an optical one, by 0.35 eV on average and by 1.1 at worst, and was usually too narrow."}, "notes": ["The d orbitals of Ni are filled as in the ground state, but neither r²SCAN nor G₀W₀ has a U.", "Whether the gap is direct is judged in the zone of the magnetic cell, which is twice as large as the crystal's primitive cell and folds its bands.", "In our tests from r²SCAN on three crystals with straight Ni–O–Ni or Ni–F–Ni links, finding the basis's effect with parallel spins left the gap 0.2 to 0.35 eV too narrow.", "Excitations within a partly filled d shell can absorb light far below this gap.", "VASP gives the quasiparticle levels, in the ground state's magnetic order, and our own scripts extrapolate them in k-points and basis and interpolate them between k-points.", "The remaining notes are on the crystal's structure and ground state.", "r²SCAN+U can choose the wrong magnetic order, or give one to a crystal that really has none."], "structure": {"cell": {"a": 5.144, "b": 8.91, "c": 5.127, "beta": 109.53}, "sites": [["Mg", "2a", 0, 0, 0], ["Mg", "2d", 0, 0.5, 0.5], ["Mg", "4g", 0, 0.3317, 0], ["Ni", "4h", 0, 0.1664, 0.5], ["O", "4i", 0.2524, 0, 0.7525], ["O", "8j", 0.25, 0.3341, 0.7524]], "relaxed_in": "r²SCAN+U (U = 2.4 eV on Ni)", "starting_structure": "a calculated one from the Alexandria database"}, "values": {"band_gap_eV": 5.45, "gap_type": "indirect, but nearly direct", "least_direct_gap_eV": 5.51, "numerical_error_eV": 0.23, "band_gap_with_spin_orbit_eV": 5.45, "band_gap_in_r²SCAN_eV": 3.04, "quasiparticle_weight_at_valence_top": 0.71, "quasiparticle_weight_at_conduction_bottom": 0.69}, "ground_state": {"method": "r²SCAN+U", "program": "our DFT code", "energy_above_hull_meV_per_atom": 7, "band_gap_eV": 4.11, "magnetic_order": "antiferromagnetic"}, "notes_on_the_results": {"notes": ["In r²SCAN+U the valence-band top lies elsewhere.", "By their charge within the atoms' spheres, at the nearest k-points that were calculated, the states at the top are 76% Ni d and 17% O p, and those at the bottom 79% Ni d. In these runs r²SCAN's own gap is 3.04 eV, and these two states lie 3.12 eV apart in it. The electrons' permittivity ε∞, in the RPA on r²SCAN's orbitals, is 3.5 on the finest mesh. The quasiparticles' weights Z are 0.71 at the top and 0.69 at the bottom.", "Convergence: meshes of 8 and 12 k-points, with the screening and the empty bands cut off at 100 eV, put the two edge states 5.73 eV apart. Extrapolating the mesh changes that by 0.00 eV, and extrapolating the basis by −0.28 eV. These steps are numerical, and only their sum is G₀W₀'s gap. The basis's effect was found on a coarse mesh, in the chemical cell with parallel spins, with cutoffs of up to 400 eV, and carried to these states by a fit on their orbitals. The gap's numerical error is about ±0.23 eV, mostly from the basis.", "With spin–orbit coupling and the spins along c, the gap is 5.45 eV. The shifts are those of like states in self-consistent r²SCAN+U, at the edges' k-points and others near them in energy. That run has a U of 4 eV, starts from the collinear filling of the d orbitals, and tries no other."]}, "run_times": {"this_property": ["Our DFT code, r²SCAN+U single point with band energies (24 atoms, 196 k-points, bands at 3 k-points, spin-polarised): 26 s on 16 vCPUs (Intel Xeon)."]}}